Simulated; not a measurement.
{"step": "AlH(CH3)2* → AlH(CH3)* + CH3*", "face": "NiAl(100)", "about": "Part of a network of reactions for the thermal atomic layer deposition of NiAl on itself. The slab was cut from the crystal at rev-vdW-DF2's lattice (a = 2.881 Å), and is 8.6 Å thick, with its lowest 57% of atoms held and Al outermost. In rev-vdW-DF2 its surface energy is 26% above that of the lowest face that was tried, (110), at chemical potentials midway between those of the film's equilibria with its two neighbouring solids. In rev-vdW-DF2's tests of this slab with Cl, CO and an adatom, a finer k-mesh than the energies' moved an energy of adsorption by up to 0.02 eV (1.4%), a wider cell (where the site was the same) by 0.007 eV (0.4%), and more held layers by 0.03 eV (1.9%), where the percentages are of those energies' mean size.", "method": "Plane-wave PAW DFT in our DFT code. rev-vdW-DF2 made the structures and vibrations, from starts that learned potentials proposed, and r²SCAN+rVV10, optB88-vdW and RPBE are single points on those structures. optB88-vdW is close kin to rev-vdW-DF2, so their agreement shows little, and RPBE has no dispersion, so it binds large fragments too weakly. A star marks what is adsorbed. Each fragment is alone in its cell on a clean face, where a film that grows is crowded and rough. Energies are electronic, with no zero-point energy unless they say so. The slab is Al48Ni36, with its lowest 48 atoms held, in a cell of 1.00 nm² by 27.5 Å, with a dipole correction. Its k-mesh is 2×2 shifted for structures and 3×3 shifted for energies, which are extrapolated from a Gaussian smearing of 0.2 eV. Each energy had a search for lower electronic states. rev-vdW-DF2's also tested for a magnet, and the other methods have spin only where it found one. Wavenumbers are with the slab held still, so by the reduced mass the stretch of a bond to one of its atoms is too low, by up to about half where that atom is much the lighter. Reactants and products are each at their lowest found, and apart, from runs that aren't among those timed here. For a metal complex that any cycle doses, a whole silane, H2, O2, O3 and N2O, that is only among the forms in which it lands from the gas. Free molecules and solids were relaxed in rev-vdW-DF2 too, in cells and meshes of their own, and each method has one cutoff for them and the slab. Atoms count as bonded within 1.22 times the sum of their covalent radii plus 0.1 Å, and hollows of different stacking aren't told apart.", "search": "The learned potential PET-MAD began 18 scans and 40 guesses with the bonds half made, and refined the lowest, which it also tried at 24 other places. Another learned potential climbed from 32 copies of the lowest tops. DFT tried 2 of the lowest paths, and a lower one may exist. Moves between sites and conformers are taken to be faster than the step. One calculator jumped between all these structures, which is the likely cause of any warning on its trajectory's energy.", "known_errors": ["Against 15 barriers of small molecules on Ru, Rh, Ir and NiAl, derived from measurements (three are those of functionals that match molecular beams, one of them RPBE), the mean absolute error was 0.41 eV (46% of the mean size) in rev-vdW-DF2, 0.50 (55%) in r²SCAN+rVV10, 0.35 (39%) in optB88-vdW and 0.16 (18%) in RPBE. On average rev-vdW-DF2 put the 7 from the gas 0.56 eV (77%) too low, the 5 splittings on the surface 0.29 eV (31%) too low and the 3 recombinations 0.28 eV (22%) too high. In rev-vdW-DF2, 29 differences between them of over 0.2 eV (0.87 on average) were 58% off, and 86% had the right sign. So rev-vdW-DF2 missed our pass mark (0.2 eV and 25%, with differences under 50% off and 85% right in sign). RPBE met it. Trends between faces are barely tested. No measured case had a halogen, a precursor or a large ligand, or was on Mo or a silicide.", "In all 26 whole reactions that were checked against tabulated enthalpies (of metal halides, carbonyls and RuO₄), all four methods put the way from the gaseous precursor to the film too far uphill, by a mean 1.6 to 1.9 eV a molecule (47% to 57% of the mean size). Their spread doesn't show this error, and how it's shared among the steps is unknown.", "A random 162 steps were searched again on PET-MAD alone, about three times as hard and from another seed. In rev-vdW-DF2 its top was over 0.1 eV lower (about 14% of a typical barrier) in 24, and that much higher in 11. Only 10 of the lower ones were converged saddles that lead to the products, and those were at most 0.5 eV lower.", "As a test of the program alone, VASP made r²SCAN+rVV10 single points on the same structures for 1099 steps of smaller fragments without spin. Its barriers differed from our DFT code's by a mean 0.004 eV (0.6% of their mean size), and by at most 0.03."], "outcome": "The top is a saddle that was converged on DFT's forces, with a negative curvature along its mode. DFT relaxations from its two sides gave the structures before and after it. Those could stop at 0.05 eV/Å, so either may be a shelf and no true minimum.", "top_above_the_reactants_eV": {"rev-vdW-DF2": 0.0, "r²SCAN+rVV10": 0.02, "optB88-vdW": -0.01, "RPBE": -0.01, "range": "0.03 eV, of values near zero (0.03 eV without RPBE)"}, "top_above_the_free_molecule_eV": {"rev-vdW-DF2": -2.17, "r²SCAN+rVV10": -2.42, "optB88-vdW": -2.15, "RPBE": -1.48, "range": "0.94 eV, 46% of their mean size (0.27 eV without RPBE)", "signs": "agree"}, "reaction_energy_eV": {"rev-vdW-DF2": -0.66, "r²SCAN+rVV10": -0.63, "optB88-vdW": -0.71, "RPBE": -0.81, "range": "0.18 eV, 26% of their mean size (0.08 eV without RPBE)", "signs": "agree"}, "rates": {"about": "By transition-state theory, at kT/h over the highest in free energy of the top and the two sides, with no tunnelling, diffusion or count of equivalent paths. Where two fragments meet, a constant is per site, and is to be multiplied by both coverages. The adsorbate's atoms vibrate harmonically on a rigid slab, with imaginary modes and those under 50 cm⁻¹ raised to that, which understates the entropy of what is loosely bound.", "°C": [200, 300, 400], "forward": {"rev-vdW-DF2_zero_point_change_to_the_top_eV": -0.01, "rev-vdW-DF2_prefactor_over_the_top_at_300_°C_per_s": "3.3e+12", "log10_rate_constant_per_s": {"rev-vdW-DF2": [12.6, 12.6, 12.6], "r²SCAN+rVV10": [12.4, 12.4, 12.4], "optB88-vdW": [12.7, 12.7, 12.7], "RPBE": [12.7, 12.7, 12.6], "range": [0.3, 0.3, 0.3], "range_without_RPBE": [0.3, 0.3, 0.3]}}, "backward": {"rev-vdW-DF2_zero_point_change_to_the_top_eV": 0.0, "rev-vdW-DF2_prefactor_over_the_top_at_300_°C_per_s": "5.5e+11", "log10_rate_constant_per_s": {"rev-vdW-DF2": [4.8, 6.0, 6.8], "r²SCAN+rVV10": [4.8, 6.0, 6.9], "optB88-vdW": [4.3, 5.6, 6.5], "RPBE": [3.2, 4.7, 5.8], "range": [1.6, 1.3, 1.1], "range_without_RPBE": [0.5, 0.4, 0.4]}}, "from_the_gas": {"about": "Of an ideal gas that is trapped at every collision, and then either leaves or takes this step, on 15 sites a nm².", "collisions_per_site_and_s_at_10_Pa": [11000.0, 9600.0, 8900.0], "log10_chance_per_collision": {"rev-vdW-DF2": [0.0, 0.0, 0.0], "r²SCAN+rVV10": [0.0, 0.0, 0.0], "optB88-vdW": [0.0, 0.0, 0.0], "RPBE": [0.0, 0.0, 0.0], "range": [0.0, 0.0, 0.0], "range_without_RPBE": [0.0, 0.0, 0.0]}}}, "in_rev-vdW-DF2": {"apart": {"AlH(CH3)2*": "Al to 4 Al; C to 1 Al; H to 1 Al", "AlH(CH3)*": "Al to 4 Al; H to 1 Al", "CH3*": "C to 1 Al"}, "along_the_path": {"before": {"eV_against_the_top_on_the_structures_mesh": 0.0, "parting_Al1–C2_Å": 2.25, "bonded": "Al to 4 Al; C to 1 Al; H to 1 Al"}, "top": {"eV_against_the_top_on_the_structures_mesh": 0.0, "parting_Al1–C2_Å": 2.36, "bonded": "Al to 4 Al; C to 1 Al; H to 1 Al"}, "after": {"eV_against_the_top_on_the_structures_mesh": -0.06, "parting_Al1–C2_Å": 3.08, "bonded": "Al to 3 Al; C to 1 Al; H to 1 Al"}}, "at_the_top": {"bonds_to_the_slab_Å": {"Al1–Al(s)": [2.73, 2.75, 2.89, 2.92], "C2–Al(s)": [2.1], "H10–Al(s)": [1.69]}, "own_bonds_Å": {"Al1–C2": 2.36, "Al1–C6": 1.97, "Al1–H10": 1.82}, "bader_charge_e": -0.99, "bader_charges_e": {"Al1": 1.36, "C2": -0.88, "C6": -0.7}, "work_function_eV": {"clean": 4.22, "with_it": 4.16}, "largest_move_of_a_slab_atom_Å": 0.13, "wavenumbers_cm-1": "35 73 82 96 131 148 153 167 227 384 500 602 613 636 653 657 961 1167 1182 1381 1384 1394 1403 1495 2880 2930 2943 2997 3006 3015", "structure_Å": "Al1 0.00 0.00 1.99; C2 -2.28 -0.55 2.22; H3 -3.33 -0.89 2.11; H4 -2.35 0.38 2.80; H5 -1.82 -1.34 2.84; C6 0.38 0.16 3.91; H7 1.47 0.27 4.08; H8 0.03 -0.71 4.49; H9 -0.10 1.06 4.32; H10 0.24 -1.78 1.67; Al(s) -0.48 1.86 0.05; Al(s) 1.87 0.33 0.00; Al(s) -2.15 -0.49 0.12; Al(s) 0.28 -2.13 0.01"}}, "doubts": ["Some of these results are doubtful; see the notes after them."], "notes_on_the_results": {"doubts": ["On a rigid slab the saddle has no imaginary mode, so its lowest one is left out of the rates."]}, "run_times": ["a search for a fragment's poses with the learned potential PET-MAD (94 atoms): 1,160 s on 16 vCPUs (Intel Xeon).", "a search for a step's saddles with the learned potential PET-MAD (94 atoms): 1,696 s on 16 vCPUs (Intel Xeon).", "rev-vdW-DF2 search for a saddle and its ends in our DFT code, with the learned potential PET-MAD choosing the steps (94 atoms): 634 s on 16 vCPUs (AMD EPYC).", "rev-vdW-DF2 relaxation of a slab in our DFT code (84 atoms): 53 s on 16 vCPUs (Intel Xeon).", "rev-vdW-DF2 single point on a slab in our DFT code, with a search for lower electronic states, 3 runs (84 to 94 atoms): 37 to 807 s each on 16 vCPUs (AMD EPYC, Intel Xeon).", "r²SCAN+rVV10 single point on a slab in our DFT code, with a search for lower electronic states, 2 runs (84 to 94 atoms): 130 to 299 s each on 16 vCPUs (AMD EPYC, Intel Xeon).", "optB88-vdW single point on a slab in our DFT code, with a search for lower electronic states, 2 runs (84 to 94 atoms): 73 to 104 s each on 16 vCPUs (Intel Xeon).", "RPBE single point on a slab in our DFT code, with a search for lower electronic states, 2 runs (84 to 94 atoms): 44 to 77 s each on 16 vCPUs (AMD EPYC, Intel Xeon).", "searches for saddles and their ends with a learned potential, and not DFT (94 atoms): 15 s on one shared H100.", "rev-vdW-DF2 force constants of an adsorbate by finite differences in our DFT code, 2 runs (94 atoms): 484 to 831 s each on 16 vCPUs (Intel Xeon)."]}